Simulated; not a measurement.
{"formula": "Co2Ga3", "space_group": "P-3m1", "property": "phonon-limited electrical resistivity", "method": {"name": "An attempt at harmonic phonons and their coupling to each spin's electrons by linear response in PBEsol, without spin–orbit coupling", "program": "dft", "known_error": "It leaves out magnons and disorder of the spins, and in our tests it gave 0.24 to 0.79 times the measured resistivities of seven magnets that are ordered at 300 K, and Fe's current a polarisation of 21%, against 77% measured in a film (arXiv:2412.20531)."}, "notes": ["It's in PBEsol since we don't run r²SCAN's linear response on magnets.", "The remaining notes are on the crystal's structure and ground state.", "r²SCAN puts the magnetic metals Cr, Fe and Co too low in energy beside many of their compounds, so one that has been made can seem unstable, most of all where that element is among its competing phases.", "r²SCAN can give a metal moments that are too large, or that the real one lacks, and can choose the wrong order."], "caution": "The crystal's structure or ground state is in some doubt; see the notes after the results.", "structure": {"cell": {"a": 4.003, "c": 4.856}, "sites": [["Co", "2d", "1/3", "2/3", 0.1361], ["Ga", "1a", 0, 0, 0], ["Ga", "2d", "1/3", "2/3", 0.6363]], "relaxed_in": "r²SCAN", "starting_structure": "a calculated one from the Alexandria database"}, "values": {"resistivity_300K_microohm_cm": null}, "ground_state": {"method": "r²SCAN", "program": "dft", "energy_above_hull_meV_per_atom": 33, "magnetic_order": "ferromagnetic", "kind_of_order_is_decided_in_this_method": false}, "notes_on_the_results": {"notes": ["No value is given. PBEsol loses its moments, so the response would be of another state than the ground state's. Either state may be the real one.", "The remaining notes are on the crystal's structure and ground state.", "The magnetic order is undecided, since the lowest states are too close to rank with confidence."]}, "run_times": {"this_property": ["PBEsol single point, 3 runs (5 atoms): from 6 s (144 k-points, spin-polarised) to 15 s (1,470 k-points, spin-polarised) on 4 vCPUs (AMD EPYC), summing to 28 s.", "PBEsol relaxation (5 atoms, 648 k-points, spin-polarised, 5 steps): 14 s on 4 vCPUs (AMD EPYC).", "Together these used 2.8 vCPU-minutes."]}}